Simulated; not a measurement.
{"formula": "AgHf2TeO8", "space_group": "Cmmm", "property": "electronic permittivity and Born charges", "method": {"name": "HSE06 perturbation theory, with the ions held, on the structure from r²SCAN, in its magnetic order and averaged over that order's domains", "program": "dft", "known_error": "In our tests of HSE06 on 15 magnetic insulators, beside four in which it gave no value or didn't finish, the electronic permittivity was typically 6% from the measured one, and no crystal's mean error was much over 10%, except in two compounds of Eu, whose values were 20 and 51% too high, but no tested crystal had a moment on a 4d or 5d metal."}, "notes": ["The indices and the reflectance, at normal incidence, hold well below the gap and above the vibrations, and the polarisability is by Clausius and Mossotti's relation. A single permittivity is a mean over directions, and the single index and the reflectance follow from the mean electronic permittivity. The principal indices are listed lowest first, and the birefringence is their spread.", "Tensors have x along a and y in the plane of a and b, and a Born tensor is that of the atom at its site's listed position, with a row for each direction of the field. An element's sites are numbered in the structure's order.", "The structure's stability wasn't tested in HSE06.", "The values leave out spin–orbit coupling.", "The remaining notes are on the crystal's structure and ground state.", "r²SCAN can choose the wrong magnetic order, or give one to a crystal that really has none."], "caution": "Some of these results are doubtful; see the notes after them.", "values": {"electronic_permittivity": 4.8, "refractive_index": 2.19, "principal_refractive_indices": [2.037, 2.125, 2.393], "birefringence": 0.355, "reflectance_below_the_gap": 0.139, "electronic_polarisability_Å3_per_formula_unit": 19.7, "electronic_permittivity_tensor": [[5.72, 0, 0], [0, 4.15, 0], [0, 0, 4.52]], "born_charges_e": [{"site": "Ag", "mean": 2.53, "tensor": [[3.5, 0, 0], [0, 1.78, 0], [0, 0, 2.3]]}, {"site": "Hf", "mean": 5.61, "tensor": [[5.11, 0, 0], [0, 5.85, 0], [0, 0, 5.86]]}, {"site": "Te", "mean": 5.81, "tensor": [[6.14, 0, 0], [0, 5.62, 0], [0, 0, 5.68]]}, {"site": "O1", "mean": -2.7, "tensor": [[-3.97, 0, 0], [0, -1.07, 0], [0, 0, -3.05]]}, {"site": "O2", "mean": -2.47, "tensor": [[-3.47, 0, 0], [0, -1.39, 0], [0, 0, -2.55]]}, {"site": "O3", "mean": -2.3, "tensor": [[-1.24, 0, 0], [0, -3.54, 0.52], [0, 0.63, -2.13]]}]}, "structure": {"cell": {"a": 6.658, "b": 6.714, "c": 6.624}, "sites": [["Ag", "2a", 0, 0, 0], ["Hf", "4l", 0, 0.5, 0.2456], ["Te", "2d", 0, 0, 0.5], ["O", "4g", 0.3137, 0, 0], ["O", "4h", 0.292, 0, 0.5], ["O", "8n", 0, 0.1966, 0.2912]], "relaxed_in": "r²SCAN", "starting_structure": "a calculated one from the Alexandria database"}, "ground_state": {"method": "r²SCAN", "program": "dft", "energy_above_hull_meV_per_atom": 36, "magnetic_order": "antiferromagnetic"}, "notes_on_the_results": {"notes": ["Where the gap without exact exchange is narrow or closed, as it is here, HSE06's electronic permittivity can be far off.", "The remaining notes are on the crystal's structure and ground state.", "Without a U, the gap in r²SCAN of a compound with moments on an open d shell can be several times too narrow."]}, "run_times": {"this_property": ["HSE06 single point (24 atoms, 30 k-points, spin-polarised): 60 s on 16 vCPUs (AMD EPYC).", "HSE06 DFPT permittivity and Born charges with their ground state (24 atoms, 30 k-points, further k-points of its own for the field's response, spin-polarised): 39 min on 32 vCPUs (Intel Xeon).", "Together these used 21 vCPU-hours."]}}